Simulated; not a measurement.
{"formula": "Rb2(OH)Br", "space_group": "P2_1/m", "property": "refractive index and optical absorption", "method": {"name": "r²SCAN+rVV10 by independent particles, moved to HSE06's gap, without excitons, local fields, phonons or spin–orbit coupling", "program": "dft", "known_error": "In our tests on 54 crystals with direct gaps over 1.2 eV, it missed the refractive index measured below the gap by 3% on average, while Abbe numbers were about a quarter too high, and absorption near the edge was often only half the measured."}, "notes": ["The remaining notes are on the crystal's structure and ground state.", "The gap in r²SCAN+rVV10 is typically 20 to 30% too narrow, by our tests."], "values": {"refractive_index_at_long_wavelengths": 1.58, "electronic_permittivity": 2.5, "refractive_index_at_589_nm": 1.6, "birefringence_at_long_wavelengths": 0.007, "birefringence_at_589_nm": 0.007, "abbe_number": 45, "onset_of_direct_absorption_at_1_per_μm_eV": 5.21, "onset_above_band_gap_eV": 0.16, "onset_of_direct_absorption_at_10_per_μm_eV": 6.59, "direct_absorption_at_589_nm_per_μm": 0, "efficiency_of_an_ideal_solar_cell_0.5_μm_thick_by_direct_absorption_percent": 0.0}, "structure": {"cell": {"a": 6.848, "b": 4.43, "c": 8.845, "beta": 108.38}, "sites": [["Rb", "2e", 0.207, 0.25, 0.3831], ["Rb", "2e", 0.2175, 0.25, 0.9643], ["O", "2e", 0.808, 0.25, 0.8291], ["H", "2e", 0.6595, 0.25, 0.7886], ["Br", "2e", 0.6764, 0.25, 0.3016]], "relaxed_in": "r²SCAN+rVV10", "starting_structure": "a calculated one from the Materials Project"}, "ground_state": {"method": "r²SCAN+rVV10", "program": "dft", "energy_above_hull_meV_per_atom": 9, "magnetic_order": "none"}, "notes_on_the_results": {"notes": ["Every transition is moved up by 1.02 eV, which makes the least direct gap 5.07 eV, as in HSE06. That is also its band gap, to within 0.02 eV.", "The transition across r²SCAN+rVV10's least direct gap, at Γ, is allowed: its Kane energy 2|p|²/m is 1.06 eV, as a mean over polarisations.", "Some polarisation reaches 1 per μm at 5.09 eV, and at 6.22 eV all of them do, a spread of 1.13 eV. The first polarisation lies along b and the last perpendicular to the bc plane, 90° apart.", "Up to 12 eV, the mean ε₂, smoothed, has peaks of 2.9 at 8.4 eV and 2.3 at 10.7 eV.", "The onsets share the error of HSE06's gap. In our tests on crystals other than halides to which it gave 4 to 6 eV, HSE06 missed 14 measured band gaps by 0.4 eV on average, nearly always too narrow, and 28 edges of absorption by as much, either way."]}, "run_times": {"this_property": ["HSE06 single point with band energies (10 atoms, 30 k-points, bands at 7 k-points): 14 s on 16 vCPUs (AMD EPYC).", "r²SCAN+rVV10 single point with independent-particle optics, 2 runs (10 atoms, 72 k-points): 18 s (1 k-point for the optics, 24 empty bands) and 2.6 min (47 empty bands) on 4 vCPUs (AMD EPYC).", "Together these used 15 vCPU-minutes."]}}